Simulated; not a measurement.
{"formula": "AgBi3Se5", "space_group": "C2/m", "property": "effective masses", "method": {"name": "r²SCAN+rVV10 without spin–orbit coupling or phonons, as the bare bands' conductivity masses, averaged over each edge's carriers at 300 K", "program": "The DFT code and BoltzTraP2 26.3.1", "known_error": "In our tests on two lead chalcogenides, of whose gaps spin–orbit coupling takes much, masses without it were about four times the measured ones or more."}, "notes": ["A carrier's mass is the harmonic mean over directions.", "The distance to the next band is the least at one k-point, among the states within 0.1 eV of the edge.", "Coordinates of k are in the reciprocal axes of the conventional cell.", "The remaining notes are on the crystal's structure and ground state.", "The ground state's band edges weren't searched for again with spin–orbit coupling, so its gap with that may be too wide. The ground state's two gaps alone don't show whether spin–orbit coupling has inverted the bands.", "r²SCAN+rVV10 puts Cu's and Ag's filled d levels too high, so such a compound's gap is typically 0.6 to 1.1 eV too narrow, and can close.", "With spin–orbit coupling a gap in r²SCAN+rVV10 is usually too narrow, unless the bands are inverted, so it needn't be nearer the real one than the gap without."], "caution": "Some of these results are doubtful; see the notes after them.", "structure": {"cell": {"a": 13.796, "b": 4.157, "c": 17.242, "beta": 94.49}, "sites": [["Ag", "2a", 0, 0, 0], ["Ag", "2d", 0, 0.5, 0.5], ["Bi", "4i", 0.0262, 0, 0.2835], ["Bi", "4i", 0.2407, 0, 0.6082], ["Bi", "4i", 0.2788, 0, 0.107], ["Se", "4i", 0.0738, 0, 0.8627], ["Se", "4i", 0.1359, 0, 0.4463], ["Se", "4i", 0.3408, 0, 0.7587], ["Se", "4i", 0.354, 0, 0.9651], ["Se", "4i", 0.4063, 0, 0.3569]], "relaxed_in": "r²SCAN+rVV10", "starting_structure": "a guess, made by putting other elements into another crystal's structure, and relaxing or resizing it with learned potentials"}, "values": {"electron_mass_mₑ": 0.26, "electron_masses_by_direction_mₑ": {"along b": 0.11, "at 9° from the normal to the bc plane": 0.52, "at 9° from c": 0.98}, "electron_density_of_states_mass_mₑ": 0.47, "effective_density_of_conduction_states_at_300_K_per_cm3": 8.2e+18, "conduction_bottom_at": "near k = (0.93, 0, −0.5)", "distance_to_the_next_conduction_band_eV": 0.11, "hole_mass_mₑ": 0.52, "hole_masses_by_direction_mₑ": {"along b": 0.37, "at 21° from the normal to the bc plane": 0.46, "at 15° from [10−1]": 1.1}, "hole_density_of_states_mass_mₑ": 0.65, "effective_density_of_valence_states_at_300_K_per_cm3": 1.3e+19, "valence_top_at": "zone-boundary point k = (1, 0, 0)", "distance_to_the_next_valence_band_eV": 0.3}, "ground_state": {"method": "r²SCAN+rVV10", "program": "dft", "energy_above_hull_meV_per_atom": 4, "magnetic_order": "none"}, "notes_on_the_results": {"notes": ["Spin–orbit coupling, which is left out, takes much of HSE06's gap, so the real masses may be far from these, and even several times lighter.", "Spin–orbit coupling may invert these bands, which would make these masses false."]}, "run_times": {"this_property": ["r²SCAN+rVV10 single point with band energies, 7 runs (18 atoms, 48 k-points): from 9 s (bands at 2 k-points) to 67 s (bands at 320 k-points) on 16 vCPUs, summing to 5.2 min.", "BoltzTraP2, band interpolation and Boltzmann transport (18 atoms, 4 bands, 728 irreducible k-points): 26 s on 4 vCPUs (AMD EPYC).", "Together these used 85 vCPU-minutes."]}}